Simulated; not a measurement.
{"reaction": "Ag(NMe2) → Ag + NMe2", "what": "Loss of NMe2 from (dimethylamido)silver as a radical, in the gas", "ligands": {"NMe2": "dimethylamido"}, "about": "Each species is calculated as one uncharged molecule in vacuum, in its lowest form found, whatever its form in a real solid, liquid or vapour. Molecules are chosen to fill series, and some have never been made.", "series": ["Loss of NMe2 from M(NMe2) as a radical, in the gas", "Loss of X from AgX as a radical, in the gas"], "method": {"program": "The DFT code, in Gaussian basis sets, with all electrons and scalar relativity (X2C).", "structures": "Shapes, conformers and spins were searched with the learned potential OrbMol-v2. The lowest few of each spin were then relaxed in PBE0-D3(BJ), which also gave the harmonic vibrations. That used x2c-TZVPPall on C and H, and the energies' basis on other atoms.", "energies": "Single points on those structures, each with a search for lower electronic states, in x2c-TZVPPall (quadruple zeta from K on) with added diffuse functions, and with no counterpoise correction. Open shells are unrestricted, and so is a singlet where that lowers it. Each species has the spin that is lowest in ωB97M-V, which is the main method. ωB97M(2) is a double hybrid. Its second-order term can fail badly for a partly filled d shell, above all in the first row.", "CCSD(T)": "On restricted Hartree–Fock orbitals, in x2c-TZVPPall, plus MP2's change on going to x2c-QZVPPall with added diffuse functions. Hf to Hg instead have cc-pwCVTZ-PP and cc-pwCVQZ-PP, with core potentials. The valence is correlated, with any shells just under it, and the rest is frozen. It isn't extrapolated to a complete basis.", "thermal_terms": "An ideal gas at 1 bar, of rigid rotors with PBE0-D3(BJ)'s unscaled harmonic vibrations. The entropy of modes under about 100 cm⁻¹ is damped by Grimme's formula. Only one conformer counts, so entropies and free energies of floppy molecules are rough. All the methods share these terms, and the spin–orbit shift.", "charges_and_bond_orders": "Intrinsic charges and spin populations come from the DFT code's own form of intrinsic atomic orbitals, and bond orders are Wiberg–Mayer indices in similar orbitals.", "spin_orbit_coupling": "Its shift is that of self-consistent two-component PBE0, in a triple-zeta basis with spin–orbit core potentials on heavy atoms. A light degenerate radical has its first-order lowering instead, and a free F, Cl or Br atom has its hydride's shift plus that lowering (an atom's from the DFT code's built-in PBE atom)."}, "check_against_measurements": "This reaction counts as unchecked, as the check had too few cases like it. On 30 measured transition metals' bond enthalpies (nearly all to F, Cl or methyl, and none of them to Zr or Hf), ωB97M-V is off by a mean of 18 kJ/mol (4.8%), and passes the marks that were set beforehand.", "check_of_the_search": "Of 139 random reactions that were searched again, with 2.5 times the effort and other random starts, 0 of 263 species and 2 of 32 saddles came out over 4 kJ/mol lower. The largest fall in a barrier was 41 kJ/mol (13%). The reaction enthalpies moved by a mean of 0.1 kJ/mol (0.04%). That leaves out 1 whose repeat hadn't ended.", "products_less_reactants": {"enthalpy_at_298_K_kJ_per_mol": {"ωB97M-V": 116.8, "PBE0-D3(BJ)": 101.5, "r²SCAN-D4": 110.0, "ωB97M(2)": 119.4, "CCSD(T)": 125.2}, "agreement": "The 5 values agree on its sign. They span 24 kJ/mol, or 20% of ωB97M-V's.", "its_parts_kJ_per_mol": {"ωB97M-V electronic energy": 120.4, "spin–orbit shift": 0.5, "PBE0-D3(BJ) zero-point energy": -8.1, "heating to 298 K": 3.9}, "PBE0-D3(BJ)_entropy_at_298_K_J_per_mol_K": 130, "ωB97M-V_Gibbs_energy_at_1_bar_kJ_per_mol": {"298 K": 78, "500 K": 52, "700 K": 27}, "D3(BJ)_dispersion's_part_of_PBE0's_value_kJ_per_mol": 7.7}, "the_broken_bond_in_PBE0-D3(BJ)": {"ligand": "NMe2", "distances_Å": {"Ag–N": 2.063}, "bond_order": 0.77, "relaxed_force_constant_N_per_m": 167, "ligand's_intrinsic_charge_e": -0.43, "ligand's_Bader_charge_e": -0.38, "electronic_energy_to_part_the_unrelaxed_fragments_kJ_per_mol": 108, "their_relaxation_afterwards_kJ_per_mol": {"the rest": 0, "the ligand": -3}}, "ceilings_on_the_rate": {"method": "A rough ceiling, as no path was searched: the equilibrium constant, times the rate at which the two products would rejoin if every collision of hard spheres 5 Å across did so, and at most kT/h. A barrier to rejoining, a change of spin or the need to line up makes the real rate lower, perhaps by powers of ten. It's the forward rate alone, in the high-pressure limit, so a small molecule at a reactor's pressure can be far slower, and a surface far faster. The rates aren't checked against measurements, and an error of 10 kJ/mol changes one 8-fold at 300 °C. The methods share their entropies, whose error can be tenfold too, and isn't in the spread.", "200 °C": {"log10_of_the_rate_per_s": {"ωB97M-V": 3.7, "PBE0-D3(BJ)": 5.4, "r²SCAN-D4": 4.4, "ωB97M(2)": 3.4, "CCSD(T)": 2.7}, "spread_across_methods_in_powers_of_ten": 2.6, "in_ωB97M-V": {"set_by": "the products' parting", "ΔH_kJ_per_mol": 117, "log10_of_the_prefactor_of_exp(−ΔH/RT)_per_s": 16.6}}, "300 °C": {"log10_of_the_rate_per_s": {"ωB97M-V": 5.9, "PBE0-D3(BJ)": 7.2, "r²SCAN-D4": 6.5, "ωB97M(2)": 5.6, "CCSD(T)": 5.1}, "spread_across_methods_in_powers_of_ten": 2.2, "in_ωB97M-V": {"set_by": "the products' parting", "ΔH_kJ_per_mol": 117, "log10_of_the_prefactor_of_exp(−ΔH/RT)_per_s": 16.5}}, "400 °C": {"log10_of_the_rate_per_s": {"ωB97M-V": 7.4, "PBE0-D3(BJ)": 8.6, "r²SCAN-D4": 7.9, "ωB97M(2)": 7.2, "CCSD(T)": 6.7}, "spread_across_methods_in_powers_of_ten": 1.8, "in_ωB97M-V": {"set_by": "the products' parting", "ΔH_kJ_per_mol": 117, "log10_of_the_prefactor_of_exp(−ΔH/RT)_per_s": 16.4}}}, "species": [{"species": "Ag(NMe2)", "name": "(dimethylamido)silver", "formula": "C2H6AgN", "spin": "singlet", "spins_tried": ["singlet", "triplet"], "starts_relaxed": {"by the learned potential": 22, "by DFT, until clearly higher": 2}, "in_PBE0-D3(BJ)": {"bonds_to_the_centre": [{"ligand": "NMe2", "count": 1, "distances_Å": {"Ag–N": 2.063}, "bond_order": 0.77, "relaxed_force_constant_N_per_m": 167, "ligand's_intrinsic_charge_e": -0.43}], "centre's_charge_e": {"intrinsic": 0.43, "Bader": 0.38}, "dipole_moment_D": 2.73, "highest_filled_level_eV": -5.14, "orbital_gap_eV": 2.78, "zero_point_energy_kJ_per_mol": 210.8, "entropy_at_298_K_J_per_mol_K": 322, "strongest_harmonic_infrared_bands_[cm⁻¹,km/mol]": [[1142, 39], [1214, 45], [2927, 316], [2958, 130], [3094, 54]], "atoms_Å": "Ag 0.000 0.000 0.000; C -0.029 2.290 -1.881; N 0.626 1.022 -1.679; C 2.055 1.184 -1.779; H 0.222 2.667 -2.887; H -1.114 2.182 -1.834; H 0.266 3.083 -1.172; H 2.567 0.228 -1.653; H 2.492 1.903 -1.065; H 2.303 1.561 -2.786"}}, {"species": "Ag", "name": "silver atom", "formula": "Ag", "spin": "doublet", "⟨S²⟩_in_ωB97M-V": 0.75, "in_PBE0-D3(BJ)": {"centre's_intrinsic_spin_population": 1.0, "dipole_moment_D": 0.0, "highest_filled_level_eV": -5.29, "orbital_gap_eV": 2.48, "zero_point_energy_kJ_per_mol": 0.0, "entropy_at_298_K_J_per_mol_K": 173, "atoms_Å": "Ag 0.000 0.000 0.000"}}, {"species": "NMe2", "name": "dimethylaminyl radical", "formula": "C2H6N", "smiles": "C[N]C", "spin": "doublet", "⟨S²⟩_in_ωB97M-V": 0.754}], "run_times": ["search over shapes, conformers and spins, with the learned potential OrbMol-v2, 2 runs (9 to 10 atoms): 11 to 29 s each on 4 vCPUs (AMD EPYC).", "PBE0-D3(BJ) relaxations and vibrations, in the DFT code, 3 runs (1 to 10 atoms): 11 to 167 s each on 4 vCPUs (AMD EPYC).", "single points in four functionals, with PBE0's charges and bond orders, in the DFT code, 3 runs (1 to 10 atoms): 19 to 229 s each on 4 vCPUs (AMD EPYC).", "PBE0 single points without and with spin–orbit coupling, in the DFT code, 3 runs (1 to 10 atoms): 4 to 23 s each on 4 vCPUs (AMD EPYC).", "CCSD(T) in a triple-zeta basis, and MP2 in a quadruple-zeta one, in the DFT code (10 atoms): 38 s on 16 vCPUs (AMD EPYC).", "CCSD(T) in a triple-zeta basis, and MP2 in a quadruple-zeta one, in the DFT code (1 atoms): 6 s on 4 vCPUs (AMD EPYC).", "CCSD(T) in a triple-zeta basis, and MP2 in a quadruple-zeta one, in the DFT code (9 atoms): 28 s on 8 vCPUs (AMD EPYC).", "PBE0-D3(BJ) single points of the two unrelaxed fragments, in the DFT code (9 atoms): 6 s on 4 vCPUs (AMD EPYC)."]}